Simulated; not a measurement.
{"formula": "RbH2I3O9", "space_group": "P1", "property": "point defect", "of": {"defect": "interstitial O"}, "method": {"name": "r²SCAN supercell at one k-point, searched from several starting structures in PBEsol, corrected for its size, and set against HSE06's band edges", "program": "VASP 6.6.1, with our DFT code for the band edges and the permittivity, and pydefect 0.10.1 for the correction"}, "notes": ["Charges from +4 to −2 were calculated, in a supercell of 60 atoms whose images lie 10.0 Å apart. There, at one mean-value k-point, away from Γ, VASP relaxed 23 defect structures with PBEsol, and then, with r²SCAN, the best at each charge that the defect held. A relaxation stops, often at its first step in the second functional, once it is predicted to gain under 4 meV more in the first or 8 meV in the second, and that gain is counted. One that runs out of steps may have up to 50 meV left. The size correction (after Kumagai and Oba) uses a static permittivity of 6.9 to 14.0 by axis.", "The band edges are HSE06's, by our DFT code, 4.8 eV apart. Aligned by the mean electrostatic potential, HSE06's valence-band top lies 0.56 eV below r²SCAN's, and its conduction-band bottom 0.33 eV above r²SCAN's, whose gap is 3.95 eV with the supercell's settings. These values leave out spin–orbit coupling, which narrows the ground state's gap by 0.10 eV. Unless it is said below, a deep level stays put while those edges move, so its depth changes by that edge's shift.", "Each charge's spin was chosen at a k-point that splits degenerate levels, and in PBEsol unless another came close there, so a higher one may be the true one. Only its likeliest places were calculated, so a lower one may have been missed. Only the nearest neighbours are listed, so longer bonds may be left out.", "The remaining notes are on the crystal's structure and ground state.", "The gap in r²SCAN is typically 20 to 30% too narrow, by our tests."], "caution": "Some of these results are doubtful; see the notes after them.", "structure": {"cell": {"a": 7.482, "b": 7.591, "c": 8.245, "alpha": 77.96, "beta": 85.04, "gamma": 82.76}, "sites": [["Rb", "1a", 0, 0, 0], ["Rb", "1a", 0.2767, 0.63, 0.3044], ["H", "1a", 0.1271, 0.8703, 0.6398], ["H", "1a", 0.1652, 0.3113, 0.6815], ["H", "1a", 0.5654, 0.2275, 0.4782], ["H", "1a", 0.7156, 0.4057, 0.8189], ["I", "1a", 0.2992, 0.5148, 0.8151], ["I", "1a", 0.4918, 0.1343, 0.2321], ["I", "1a", 0.5409, 0.9434, 0.8007], ["I", "1a", 0.7482, 0.6876, 0.4878], ["I", "1a", 0.7844, 0.5016, 0.0652], ["I", "1a", 0.9771, 0.1483, 0.4664], ["O", "1a", 0.0022, 0.5773, 0.0563], ["O", "1a", 0.0472, 0.355, 0.5002], ["O", "1a", 0.1034, 0.0015, 0.6488], ["O", "1a", 0.1792, 0.6534, 0.6457], ["O", "1a", 0.2297, 0.287, 0.7861], ["O", "1a", 0.2734, 0.0584, 0.2426], ["O", "1a", 0.3763, 0.7886, 0.9009], ["O", "1a", 0.4482, 0.2426, 0.4249], ["O", "1a", 0.4534, 0.3532, 0.0944], ["O", "1a", 0.5212, 0.4798, 0.7162], ["O", "1a", 0.5509, 0.851, 0.4999], ["O", "1a", 0.5955, 0.0179, 0.985], ["O", "1a", 0.6788, 0.6124, 0.308], ["O", "1a", 0.7409, 0.7832, 0.7954], ["O", "1a", 0.7581, 0.1626, 0.5759], ["O", "1a", 0.8251, 0.2812, 0.2043], ["O", "1a", 0.8308, 0.3875, 0.8754], ["O", "1a", 0.9103, 0.8381, 0.3819]], "relaxed_in": "r²SCAN", "starting_structure": "a measured one from the Crystallography Open Database"}, "values": {"stable_charges": null, "transition_levels": null, "formation_energy_with_fermi_level_at_valence_band_top_eV": null, "formation_energy_with_fermi_level_in_mid_gap_eV": null}, "ground_state": {"method": "r²SCAN", "program": "our DFT code", "energy_above_hull_meV_per_atom": 0, "magnetic_order": "none"}, "notes_on_the_results": {"notes": ["The defect's levels aren't settled, since at a charge of +4 and −2 the whole cell rearranged. Started from the same rearrangement, the perfect supercell gains nothing that matters in PBEsol, so the rearrangement is the defect's own, and reaches too far for this cell.", "The study goes on without counting those runs of the defect, so none of the numbers below is settled. As the Fermi level rises through the gap, the defect's charge goes from +3 to +2, then +1, then 0, then −2. (+3/+2) lies 0.39 eV above the valence-band top and 4.46 eV below the conduction-band bottom. (+2/+1) lies 0.70 eV above the valence-band top and 4.15 eV below the conduction-band bottom. (+1/0) lies 1.95 eV above the valence-band top and 2.90 eV below the conduction-band bottom. (0/−2) lies 2.26 eV above the valence-band top and 2.59 eV below the conduction-band bottom. It takes more than one electron at once, but there the charge −1 lies 0.01 eV higher, so near that a negative U isn't shown.", "At a charge of −2, it has 1 I at 1.82 Å. At a charge of 0, it has 1 O at 1.42 Å. At a charge of +1, with one unpaired electron and 87% of the atoms' spin on two O, it has 1 O at 1.32 Å. At a charge of +2, it has 1 O at 1.37 Å. At a charge of +3, with one unpaired electron and 83% of the atoms' spin on two O, it has 2 O at 1.31 to 1.39 Å, and one H atom has moved 1.2 Å off its site.", "Formation energy, not settled: 1.80 eV with the Fermi level in mid-gap (−0.91 eV at the valence-band top and −3.05 eV at the conduction-band bottom), with a chemical potential, counted from the element at 0 K, of 0.00 eV for O, in equilibrium with solid H₂O from the Materials Project and solid RbIO₃ from the Materials Project. By these energies the crystal can't form from H₂, I₂ and O₂ at 1000 K and 1 bar (−0.71 eV for H, −1.06 eV for I and −1.10 eV for O), so the growth that needs the least of those gases is taken, whether or not it is the best. Where the energy is below zero, the defect would form until it had moved the Fermi level.", "At a charge of 0 the defect can capture an electron from the conduction-band bottom, which frees 2.58 eV. Its luminescence isn't settled, since its levels aren't, so these numbers are only for information. The atoms then move, by 13.8 amu^½ Å in mass-weighted distance, and give 2.50 eV to phonons, so the emission peaks at 0.08 eV. Of that relaxation, 0.35 eV is the correction for the cell's size, mostly for the ions' polarisation beyond it. The motion and its forces are only those within the cell. By the forces that set off that motion, the phonons' mean energy is 33 meV, and so the Huang–Rhys factor is 75. That makes the band 0.68 eV wide at half its height in the cold, and 0.90 eV at 300 K. The two states' parabolas cross 0.00 eV up, which is the classical barrier to capture without light. Any error in HSE06's gap passes into these energies. This capture is at the level (0/−1), 2.27 eV above the valence-band top and 2.58 eV below the conduction-band bottom. That isn't among the levels above, since the state at a charge of −1 misses being stable by 0.01 eV where it comes nearest. In that state, with one unpaired electron and 68% of the atoms' spin on two O, it has 1 I at 1.79 Å, and one O atom has moved 0.8 Å away from it.", "At a charge of +4 and −2 at least one starting structure didn't settle, or rearranged the whole cell, and is left out. Not every starting structure settled in the search for a distortion that traps a hole at a charge of −2, so a lower state at a charge of −1 may have been missed.", "These further numbers aren't settled. States at a charge of +4 and −2 aren't counted, since the whole cell rearranged. If they are counted, then by r²SCAN's own states, at +4, +3, +2, +1, 0, −1 and −2, (+4/+3) lies 0.37 eV above the valence-band top, and (+1/−2) lies 1.84 eV above the valence-band top. The formation energy in mid-gap is then 0.84 eV, under the conditions of growth that favour the defect most. At a charge of −1 the search for a trapped hole found one that is bound by 3.08 eV, but without the hole that structure relaxes in PBEsol to 0.58 eV below the counted one at −2. The distortion that traps the hole costs 1.64 eV, so that its light would peak at 0.13 eV."], "on_the_method": {"known_error": "This sort of defect wasn't checked systematically, but donors' levels deeper than 0.1 eV were 0.4 eV from measured ones on average, and anion vacancies' 0.6 eV; formation energies were 0.5 eV off for Schottky and Frenkel pairs, nearly all in halides, and a like calculation of neutral oxygen vacancies was 0.8 eV off."}}, "run_times": {"this_property": ["Our DFT code, r²SCAN single point (30 atoms, 3×3×3 k-mesh): 15 s on 16 vCPUs (AMD EPYC).", "Our DFT code, HSE06 single point with band energies (30 atoms, 18 k-points, bands at 4 k-points): 5.5 min on 16 vCPUs (AMD EPYC).", "Our DFT code, r²SCAN single point with band energies (30 atoms, 48 k-points, bands at 4 k-points): 19 s on 16 vCPUs (AMD EPYC).", "Our DFT code, r²SCAN DFPT Γ-point phonons, permittivity and Born charges with their ground state (30 atoms, 3×3×3 k-mesh, further k-points of its own for the field's response): 2.9 min on 16 vCPUs (AMD EPYC).", "pydefect, finite-size charge corrections, 35 runs: 2 to 7 s each on 4 vCPUs (AMD EPYC), summing to 1.8 min.", "Its runs, timed or not, include those on the perfect crystal, and any on an element, but not those behind its hull of competing phases."]}}